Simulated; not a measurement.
{"formula": "YFe4Ni8", "space_group": "I4/mmm", "property": "Bader charges", "method": {"name": "r²SCAN, with Bader's analysis of the density", "program": "our DFT code", "known_error": "In our tests on over 100 crystals, our DFT code's and VASP's mean charges of an element differed by 0.01 e in the median, and by about 0.3 e at most, in perchlorates, where our DFT code's match a calculation with all the electrons."}, "notes": ["Sites are numbered by element in the order of the structure's list, and are given only where an element's atoms differ by 0.05 e or more.", "A Bader charge is not an oxidation state: in a salt it's usually smaller, and in an alloy it also counts how the atoms share the space.", "Our own script averages the atoms' charges, and gives any maximum of the density on a bond between two like atoms of a non-metal or metalloid to those atoms.", "Electrons between the atoms, as in an electride, count as an atom's unless the density has a maximum there.", "The remaining notes are on the crystal's structure and ground state.", "r²SCAN puts the magnetic metals Cr, Fe and Co too low in energy beside many of their compounds, so one that has been made can seem unstable, most of all where that element is among its competing phases.", "r²SCAN can give a metal moments that are too large, or that the real one lacks, and can choose the wrong order."], "structure": {"cell": {"a": 8.3, "c": 4.682}, "sites": [["Y", "2a", 0, 0, 0], ["Fe", "8f", 0.25, 0.25, 0.25], ["Ni", "8i", 0.3543, 0, 0], ["Ni", "8j", 0.2735, 0.5, 0]], "relaxed_in": "r²SCAN", "starting_structure": "a calculated one from the Alexandria database"}, "values": {"mean_charges_e": {"Y": 1.76, "Fe": 0.17, "Ni": -0.3}, "charges_of_unlike_sites_e": {"Ni1": -0.2, "Ni2": -0.4}, "mean_basin_volumes_Å3": {"Y": 13.8, "Fe": 11.2, "Ni": 12.8}}, "ground_state": {"method": "r²SCAN", "program": "our DFT code", "energy_above_hull_meV_per_atom": 79, "magnetic_order": "ferromagnetic"}, "run_times": {"this_property": ["Our DFT code, r²SCAN single point with Bader charges (13 atoms, 648 k-points, spin-polarised): 52 s on 16 vCPUs (AMD EPYC)."]}}